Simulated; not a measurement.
{"formula": "C7H14Br2O3", "space_group": "Pmn2_1", "property": "refractive index and optical absorption", "method": {"name": "r²SCAN+rVV10 by independent particles, moved to HSE06's gap, without excitons, local fields, phonons or spin–orbit coupling", "program": "dft", "known_error": "In our tests on three crystals of molecules or rare-gas atoms the refractive index was 6 to 9% too high, partly because their relaxed cells are denser than the measured ones."}, "notes": ["Local fields, which are strong in a molecule or a molecular ion, would lower the index most along its bonds, and can halve the birefringence, though they hardly changed a carbonate's.", "The onsets rest on HSE06's gap, which is too narrow in such crystals, and leave out excitons, which lower a real edge and so take back much of that error, or reverse it. In our two tests, that gap lay 0.3 and 0.4 eV above the measured edge of absorption.", "Coordinates of k are in the reciprocal axes of the conventional cell.", "The remaining notes are on the crystal's structure and ground state.", "In a crystal of molecules, the gap in r²SCAN+rVV10 was typically 35 to 45% narrower than by G₀W₀ in our tests."], "structure": {"cell": {"a": 11.756, "b": 10.492, "c": 4.285}, "sites": [["C", "2a", 0, 0.0495, 0], ["C", "2a", 0, 0.5922, 0.3456], ["C", "2a", 0, 0.7276, 0.2339], ["C", "4b", 0.099, 0.4016, 0.3442], ["C", "4b", 0.2036, 0.3351, 0.2291], ["H", "2a", 0, -0.0192, 0.1881], ["H", "2a", 0, 0.1478, 0.0791], ["H", "2a", 0, 0.5859, 0.6026], ["H", "2a", 0, 0.7312, -0.0206], ["H", "4b", 0.0757, 0.7762, 0.3211], ["H", "4b", 0.0946, 0.4042, 0.601], ["H", "4b", 0.2066, 0.3354, -0.0253], ["H", "4b", 0.2041, 0.2368, 0.3123], ["H", "4b", 0.2213, 0.6162, 0.8193], ["O", "2a", 0, 0.3378, 0.234], ["O", "4b", 0.0984, 0.5291, 0.2339], ["Br", "4b", 0.1369, 0.0218, 0.7568]], "relaxed_in": "r²SCAN+rVV10", "starting_structure": "a measured one from the Crystallography Open Database"}, "values": {"refractive_index_at_long_wavelengths": 1.61, "electronic_permittivity": 2.59, "refractive_index_at_589_nm": 1.63, "refractive_index_at_589_nm_by_polarisation": {"along a": 1.7, "along b": 1.57, "along c": 1.61}, "birefringence_at_long_wavelengths": 0.12, "birefringence_at_589_nm": 0.131, "abbe_number": 52, "onset_of_direct_absorption_at_1_per_μm_eV": 6.1, "onset_above_band_gap_eV": 0.42, "onset_of_direct_absorption_at_10_per_μm_eV": 6.15, "direct_absorption_at_589_nm_per_μm": 0, "efficiency_of_an_ideal_solar_cell_0.5_μm_thick_by_direct_absorption_percent": 0.0}, "ground_state": {"method": "r²SCAN+rVV10", "program": "dft", "energy_above_hull_meV_per_atom": 183, "magnetic_order": "none"}, "notes_on_the_results": {"notes": ["Every transition is moved up by 1.18 eV, which makes the least direct gap 5.98 eV, as in HSE06. The band gap in HSE06 is 5.68 eV, and without phonons nothing is absorbed between the two.", "The transition across r²SCAN+rVV10's least direct gap, at a point near k = (0, 0, 0.38), is forbidden or nearly so: its Kane energy 2|p|²/m is under 0.01 eV. The first transition at that point whose mean Kane energy is 1 eV or more lies 0.63 eV higher.", "Some polarisation reaches 1 per μm at 6.09 eV, and at 6.22 eV all of them do, a spread of 0.14 eV. By axis, it is first reached at 6.09 eV along a, 6.22 eV along b and 6.13 eV along c.", "Up to 13 eV, the mean ε₂, smoothed by 0.1 eV, has 5 peaks, of which the lowest in energy and the most prominent are 1.3 at 6.7 eV, 1.2 at 8.4 eV, 2.7 at 10.7 eV and 3.2 at 12.3 eV.", "The remaining notes are on the crystal's structure and ground state.", "Its volume ends 8% smaller than in the measured structure from which it began. The calculation leaves out thermal and zero-point expansion."]}, "run_times": {"this_property": ["HSE06 single point with band energies (52 atoms, 12 k-points, bands at 9 k-points): 39 s on 16 vCPUs (AMD EPYC).", "r²SCAN+rVV10 single point with independent-particle optics (52 atoms, 32 k-points, 201 bands, k·p interpolation between the k-points): 51 s on 16 vCPUs (AMD EPYC).", "r²SCAN+rVV10 single point with independent-particle optics (52 atoms, 32 k-points, 1 k-point for the optics, 86 empty bands): 37 s on 16 vCPUs (AMD EPYC).", "Together these used 34 vCPU-minutes."]}}